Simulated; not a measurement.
{"material": "amorphous B₆₉Al₂₆Si₅ oxynitride with 18% N", "family": "silicate glasses and oxynitrides", "design": {"base": "B", "second": "Si", "second_percent": 5, "third": "Al", "third_percent": 26, "fourth": null, "fourth_percent": 0, "nitrogen": 18}, "nominal_atomic_percent": {"Al": 10.84, "B": 28.76, "N": 10.5, "O": 47.82, "Si": 2.08}, "method": "One cell of this glass, which learned potentials quenched from the melt and DFT then relaxed. One cell's values scatter about the glass's. Springs kept the hot anions from pairing. So fast a quench leaves more disorder than a real glass has, and the composition may really crystallise or unmix. VASP then calculated the cells in r²SCAN+rVV10 at one k-point, without spin. A cell counts as relaxed if no force is over 0.15 eV/Å. A learned potential proposes how the ions follow a strain or a field, and directions in which it slides are pinned. That can leave one cell's modulus a fifth too high. The moduli are Voigt's averages, an upper bound. Neighbours are counted within 1.32 times the cation's usual distance to its three nearest anions, and their means are over the cations. The mean bond length averages each kind of bond's median. The formation energy is from the elements' crystals and molecules, whose runs had their own cutoff and k-meshes, with no correction. The electrons' responses are plain r²SCAN's. The spectrum is of independent electrons on a finer mesh, with the empty bands raised by HSE06's shift. Tauc's line is fitted where α is 30,000 to 200,000 per cm, and no gap is given where it ends well below the cells' lowest transitions. The index is at 633 nm, from ε∞ in a finite field, with that spectrum's dispersion.", "check_against_measurements": {"summary": "Against measurements on dense films and bulk glasses of oxides and oxynitrides, this method's mean error, and its root-mean-square error in a change, were: density 1% low and 5% (45 cases); Young's modulus 18% low and 21% (29 cases); index 1% high and 3% (34 cases); dielectric constant κ 3% low and 37% (76 cases); Tauc gap 13% low and 23% (31 cases, and 1 with no value). Over amorphous materials of all sorts, they were 1% high and 2% for 50 bond lengths, and 1% high and 13% for 53 coordination numbers. No formation energy or thermal conductivity was compared.", "properties": {"density": {"bar": "met", "least_change_taken_as_resolved": "12%"}, "Young's modulus": {"bar": "missed, with an error in a change of 21% (23% among films), against a bar of 11% and 64% for predicting no change", "least_change_taken_as_resolved": "26%"}, "refractive index": {"bar": "missed, with an error in a change of 4.1% among films, against a bar of 3.5% and 19% for predicting no change", "least_change_taken_as_resolved": "7%"}, "dielectric constant κ": {"bar": "missed, with an error in a change of 37% (45% among films), against a bar of 15% and 90% for predicting no change", "least_change_taken_as_resolved": "57%"}, "Tauc gap": {"bar": "missed, with an error in a change of 23%, against a bar of 9% and 39% for predicting no change", "least_change_taken_as_resolved": "26%"}, "mean bond length": {"bar": "missed, with an error in a change of 2.7% among films, against a bar of 2% and 22% for predicting no change", "least_change_taken_as_resolved": "4%"}, "mean coordination number": {"bar": "missed, with an error in a change of 13% (15% among films), against a bar of 10% and 69% for predicting no change", "least_change_taken_as_resolved": "17%"}}}, "atoms_in_the_cell": {"Al": 11, "B": 29, "N": 10, "O": 49, "Si": 2}, "density_g_per_cm3": 2.081, "youngs_modulus_gpa": 54.557, "mean_coordination": 3.405, "mean_bond_length_angstrom": 1.538, "formation_energy_ev_per_atom": -2.377, "static_dielectric_constant": 4.572, "refractive_index": 1.549, "tauc_gap_ev": 5.297, "bulk_modulus_gpa": 36.283, "shear_modulus_gpa": 21.833, "electronic_dielectric_constant": 2.363, "hse06_gap_between_levels_at_gamma_ev": 5.81, "failures": [], "structure_from_the_learned_potential": {"cubic_cell_side_angstrom": 10.834, "positions_angstrom": {"Al": [[7.199, 10.652, 4.747], [9.411, 8.604, 8.591], [10.396, 2.518, 9.19], [5.282, 5.96, 0.14], [2.601, 7.934, 10.563], [0.534, 1.639, 2.913], [4.03, 6.727, 3.093], [4.496, 4.257, 2.665], [1.431, 6.438, 5.821], [6.246, 8.106, 1.287], [6.512, 5.652, 4.693]], "B": [[0.837, 7.471, 8.269], [8.268, 1.823, 2.704], [3.206, 5.222, 0.94], [9.815, 3.306, 6.159], [8.169, 6.903, 2.777], [5.037, 8.589, 9.54], [7.741, 0.739, 9.057], [4.466, 10.102, 5.845], [0.981, 3.97, 1.291], [3.314, 8.244, 4.751], [1.934, 4.364, 9.781], [4.281, 1.563, 6.196], [2.851, 5.094, 7.726], [7.664, 5.916, 7.054], [6.917, 5.505, 9.266], [8.85, 1.854, 4.49], [9.76, 5.639, 5.48], [7.584, 9.207, 2.721], [1.343, 9.852, 1.586], [1.83, 1.523, 5.592], [6.889, 9.169, 8.249], [8.274, 2.056, 0.211], [2.414, 9.007, 6.981], [5.214, 5.784, 7.484], [0.642, 4.277, 7.844], [9.133, 7.934, 0.625], [5.213, 9.346, 3.598], [9.985, 5.867, 1.615], [8.538, 1.15, 6.795]], "N": [[3.371, 9.104, 5.91], [0.748, 3.964, 9.217], [6.172, 9.405, 2.495], [4.068, 8.466, 3.562], [8.135, 8.043, 1.783], [9.157, 2.094, 5.876], [7.442, 1.567, 3.969], [5.463, 10.073, 4.813], [9.586, 1.803, 3.281], [1.589, 5.024, 7.05]], "O": [[2.623, 7.026, 4.669], [5.568, 5.678, 8.803], [7.852, 0.118, 6.327], [3.441, 6.446, 0.208], [10.294, 9.947, 7.906], [1.789, 8.801, 1.053], [10.382, 7.232, 8.088], [5.418, 2.246, 5.813], [5.542, 8.822, 8.291], [7.021, 4.024, 4.727], [5.105, 2.786, 3.237], [7.303, 6.903, 3.798], [5.385, 6.682, 1.796], [6.968, 5.412, 10.578], [8.509, 5.98, 6.023], [4.912, 5.446, 3.982], [6.28, 6.011, 6.572], [1.521, 1.717, 4.306], [0.871, 0.031, 2.139], [10.67, 6.547, 5.171], [9.105, 8.69, 10.366], [4.467, 4.449, 0.846], [7.19, 10.379, 8.824], [8.599, 1.434, 8.178], [9.032, 5.861, 2.599], [1.644, 7.798, 7.053], [8.297, 9.718, 3.716], [10.316, 3.518, 7.436], [3.82, 8.951, 9.93], [7.904, 5.477, 8.313], [7.785, 2.121, 1.506], [10.053, 6.894, 0.725], [2.094, 9.948, 7.896], [7.447, 1.316, 10.243], [3.037, 2.091, 6.038], [5.844, 7.837, 10.429], [0.607, 1.155, 9.012], [1.176, 2.757, 1.734], [7.832, 8.309, 7.856], [3.033, 4.717, 9.035], [3.007, 5.371, 2.367], [1.495, 7.393, 9.408], [9.99, 4.298, 5.254], [9.422, 2.598, 10.627], [3.957, 5.628, 7.045], [2.046, 4.476, 0.357], [0.007, 4.822, 1.606], [4.418, 0.313, 6.737], [0.958, 0.857, 6.419]], "Si": [[6.176, 2.69, 4.439], [0.749, 0.07, 7.846]]}}, "structure_relaxed_by_dft": {"cubic_cell_side_angstrom": 10.826, "positions_angstrom": {"Al": [[7.183, 10.654, 4.752], [9.408, 8.583, 8.576], [10.378, 2.524, 9.173], [5.282, 5.953, 0.138], [2.597, 7.913, 10.546], [0.54, 1.634, 2.915], [4.02, 6.732, 3.098], [4.499, 4.26, 2.67], [1.446, 6.427, 5.803], [6.237, 8.114, 1.271], [6.508, 5.662, 4.711]], "B": [[0.841, 7.437, 8.256], [8.262, 1.833, 2.707], [3.209, 5.208, 0.934], [9.802, 3.298, 6.16], [8.152, 6.907, 2.78], [5.033, 8.579, 9.506], [7.743, 0.713, 9.062], [4.458, 10.096, 5.844], [0.984, 3.96, 1.292], [3.315, 8.245, 4.739], [1.945, 4.346, 9.774], [4.279, 1.57, 6.211], [2.858, 5.079, 7.715], [7.681, 5.95, 7.059], [6.936, 5.512, 9.277], [8.847, 1.85, 4.488], [9.76, 5.641, 5.467], [7.563, 9.224, 2.713], [1.341, 9.846, 1.583], [1.826, 1.537, 5.603], [6.885, 9.149, 8.216], [8.265, 2.068, 0.216], [2.412, 8.994, 6.976], [5.221, 5.796, 7.493], [0.645, 4.27, 7.84], [9.104, 7.914, 0.607], [5.197, 9.365, 3.578], [9.973, 5.854, 1.618], [8.534, 1.146, 6.793]], "N": [[3.368, 9.095, 5.904], [0.751, 3.961, 9.214], [6.156, 9.422, 2.472], [4.048, 8.486, 3.541], [8.121, 8.039, 1.776], [9.148, 2.087, 5.873], [7.428, 1.573, 3.976], [5.455, 10.073, 4.807], [9.581, 1.794, 3.281], [1.594, 5.018, 7.042]], "O": [[2.643, 7.009, 4.654], [5.576, 5.678, 8.813], [7.843, 0.113, 6.324], [3.444, 6.43, 0.193], [10.287, 9.928, 7.9], [1.786, 8.809, 1.025], [10.373, 7.207, 8.072], [5.42, 2.257, 5.843], [5.538, 8.794, 8.248], [7.013, 4.031, 4.75], [5.089, 2.788, 3.262], [7.291, 6.909, 3.807], [5.374, 6.697, 1.788], [6.98, 5.423, 10.591], [8.522, 6.001, 6.028], [4.921, 5.456, 3.977], [6.288, 6.036, 6.582], [1.506, 1.73, 4.318], [0.857, 0.017, 2.153], [10.683, 6.537, 5.146], [9.085, 8.677, 10.34], [4.483, 4.437, 0.849], [7.172, 10.359, 8.8], [8.592, 1.429, 8.183], [9.024, 5.863, 2.612], [1.652, 7.775, 7.044], [8.273, 9.716, 3.72], [10.303, 3.51, 7.441], [3.809, 8.924, 9.889], [7.917, 5.493, 8.318], [7.779, 2.162, 1.514], [10.019, 6.865, 0.703], [2.087, 9.93, 7.895], [7.465, 1.26, 10.269], [3.036, 2.107, 6.048], [5.85, 7.851, 10.407], [0.593, 1.15, 9.02], [1.167, 2.738, 1.719], [7.835, 8.286, 7.828], [3.047, 4.688, 9.023], [3.012, 5.365, 2.365], [1.494, 7.359, 9.399], [9.973, 4.293, 5.257], [9.388, 2.638, 10.595], [3.967, 5.631, 7.042], [2.055, 4.456, 0.358], [0.029, 4.829, 1.624], [4.407, 0.312, 6.742], [0.962, 0.864, 6.433]], "Si": [[6.167, 2.696, 4.461], [0.746, 0.066, 7.852]]}}, "run_times": ["melt and quench on the learned potential PET-MAD-S 1.6 (with VASP's single points, to correct its pressure), 6 runs (98 to 103 atoms): 8,010 to 8,315 s each on 4 vCPUs (AMD EPYC).", "r²SCAN+rVV10 relaxation in VASP, 6 runs (98 to 103 atoms): 315 to 520 s each on 16 vCPUs (AMD EPYC).", "r²SCAN response to a field in VASP, 4 runs (98 to 103 atoms): 901 to 1,214 s each on 16 vCPUs (AMD EPYC, Intel Xeon).", "r²SCAN+rVV10 force constants in VASP, 4 runs (98 to 103 atoms): 460 to 771 s each on 16 vCPUs (AMD EPYC).", "r²SCAN+rVV10 elastic constants in VASP, 6 runs (98 to 103 atoms): 624 to 1,373 s each on 16 vCPUs (AMD EPYC).", "HSE06 levels in VASP, 4 runs (98 to 103 atoms): 87 to 150 s each on 16 vCPUs (AMD EPYC, Intel Xeon).", "r²SCAN optical spectrum in VASP, 4 runs (98 to 103 atoms): 429 to 630 s each on 16 vCPUs (AMD EPYC).", "r²SCAN response to a field in VASP (again, by damped steps, as the Born charges had missed their sum rule) (101 atoms): 1,775 s on 16 vCPUs (AMD EPYC)."]}